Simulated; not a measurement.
{"formula": "TlCdPuCl6", "space_group": "P-31c", "property": "band gap", "method": {"name": "HSE06, without phonons or spin–orbit coupling", "program": "dft", "known_error": "We have no test on such magnets, and in our tests on four magnetic dioxides of actinides HSE06 missed the measured gap by 0.3 eV on average."}, "notes": ["The least direct gap is taken within one spin.", "HSE06's band edges were sought on its k-mesh, at points where the ground state's bands lie at or near their edges, and where its own levels pointed to a narrower gap. So a place that symmetry doesn't fix is usually taken from those bands, and is only rough.", "Spin–orbit coupling, which is left out, splits a partly filled f shell, and may change this gap markedly.", "Coordinates of k are in the reciprocal axes of the conventional cell.", "The remaining notes are on the crystal's structure and ground state.", "A partly filled 5f shell has several states in r²SCAN, and a calculation can end in one that is up to 0.1 eV per atom above the lowest, with another gap and another ranking of the magnetic orders.", "r²SCAN puts the filled 5f levels of plutonium too high and the empty ones too low, so the real gap may be much wider than r²SCAN's, as it was by 1.5 to 2 eV in our tests of three dioxides.", "r²SCAN+rVV10 can choose the wrong magnetic order, or give one to a crystal that really has none."], "caution": "The crystal's structure or ground state is in some doubt; see the notes after the results.", "values": {"band_gap_eV": 3.61, "gap_type": "indirect, but nearly direct", "valence_top_at": "near k = (0.33, 0, 0)", "conduction_bottom_at": "M", "least_direct_gap_eV": 3.63, "least_direct_gap_at": "M", "band_gap_with_spin_orbit_eV": null}, "structure": {"cell": {"a": 7.004, "c": 13.148}, "sites": [["Tl", "2b", 0, 0, 0], ["Cd", "2c", "1/3", "2/3", 0.25], ["Pu", "2d", "2/3", "1/3", 0.25], ["Cl", "12i", 0.0104, 0.3778, 0.1344]], "relaxed_in": "r²SCAN+rVV10", "starting_structure": "a calculated one from the Alexandria database"}, "ground_state": {"method": "r²SCAN+rVV10", "program": "dft", "energy_above_hull_meV_per_atom": 68, "band_gap_eV": 1.11, "band_gap_with_spin_orbit_eV": 0.96, "magnetic_order": "ferromagnetic", "kind_of_order_is_decided_in_this_method": false}, "notes_on_the_results": {"notes": ["Both edges belong to the majority spin.", "HSE06 with spin–orbit coupling isn't set up here for magnets. The change that the coupling makes in r²SCAN+rVV10 would leave a gap of 3.46 eV, but what it does to this partly filled shell there needn't hold in HSE06.", "The remaining notes are on the crystal's structure and ground state.", "The ground state's moments on plutonium are the spins alone, without the orbital moments that spin–orbit coupling brings. The real moments on plutonium, and their order, may be quite different, or they may vanish.", "The magnetic order is undecided, since the lowest states are too close to rank with confidence. The spins lie 7.0 Å or more apart and hardly couple, so they would be paramagnetic at all but the lowest temperatures.", "A distortion to a lower symmetry strains the crystal by up to 0.4% and shifts atoms by up to 0.03 Å, which is averaged out in the structure that is given."]}, "run_times": {"this_property": ["HSE06 single point with band energies (18 atoms, 18 k-points, bands at 5 k-points, spin-polarised): 17 min on 16 vCPUs (Intel Xeon).", "HSE06 single point with band energies (18 atoms, 18 k-points, bands at 5 k-points, spin-polarised): 6.8 min on 32 vCPUs (Intel Xeon).", "PBEsol+U single point, 2 runs (18 atoms, 4 k-points, spin-polarised): 33 to 46 s each on 4 vCPUs (Intel Xeon).", "PBEsol+U search for the lowest filling of the orbitals (18 atoms, 4 k-points, spin-polarised, light settings): 2.8 min on 4 vCPUs (Intel Xeon).", "Together these used 8.5 vCPU-hours."]}}